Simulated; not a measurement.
{"formula": "HoAl3(BO3)4", "space_group": "R32", "property": "point defect", "of": {"defect": "B vacancy", "site": ["B", "9e", 0.4433, 0, 0.5]}, "method": {"name": "r²SCAN supercell at one k-point, searched from several starting structures in PBEsol, corrected for its size, and set against HSE06's band edges", "program": "VASP 6.6.1, with our DFT code for the band edges and the permittivity, and pydefect 0.10.1 for the correction"}, "notes": ["Only the nearest neighbours are listed, so longer bonds may be left out.", "The remaining notes are on the crystal's structure and ground state.", "Ho is calculated as trivalent, with its 4f electrons held in the core, so their moment and levels are left out. Its PAW file is pslibrary's, regenerated with an added f projector that was set by agreement with VASP.", "The gap in r²SCAN is usually too narrow, but the 4f levels that are left out, above all Pr's and Tb's, can really lie inside a wide gap, and make the real one narrower still."], "caution": "Some of these results are doubtful; see the notes after them.", "structure": {"cell": {"a": 9.276, "c": 7.208}, "sites": [["Ho", "3a", 0, 0, 0], ["Al", "9d", 0.5556, 0, 0], ["B", "3b", 0, 0, 0.5], ["B", "9e", 0.4433, 0, 0.5], ["O", "9e", 0.5916, 0, 0.5], ["O", "9e", 0.8512, 0, 0.5], ["O", "18f", 0.033, 0.2164, 0.1872]], "relaxed_in": "r²SCAN", "starting_structure": "a measured one from the Crystallography Open Database"}, "values": {"stable_charges": null, "transition_levels": null, "formation_energy_with_fermi_level_at_valence_band_top_eV": null, "formation_energy_with_fermi_level_in_mid_gap_eV": null}, "ground_state": {"method": "r²SCAN", "program": "our DFT code", "energy_above_hull_meV_per_atom": 0, "magnetic_order_without_4f_moments": "none"}, "notes_on_the_results": {"notes": ["Charges from +3 to −3 were calculated, in a supercell of 120 atoms whose images lie 11.0 Å apart. There, at one mean-value k-point, away from Γ, VASP relaxed 44 defect structures with PBEsol, and then, with r²SCAN, the best at each charge that the defect held. A relaxation stops, often at its first step in the second functional, once it is predicted to gain under 4 meV more in the first or 8 meV in the second, and that gain is counted. One that runs out of steps may have up to 50 meV left. The size correction (after Kumagai and Oba) uses a static permittivity of 9.7 to 11.0 by axis. Of two sites it is on the one that is lowest at a charge of −3, by 2.43 eV in PBEsol. Its other charges were started only there, and on another site its levels may differ.", "The band edges are HSE06's, by our DFT code, 7.5 eV apart. Aligned by the mean electrostatic potential, HSE06's valence-band top lies 0.92 eV below r²SCAN's, and its conduction-band bottom 0.28 eV above r²SCAN's, whose gap is 6.32 eV with the supercell's settings. The 4f electrons of Ho are held in the core, so any band edge, level or trapping that they would bring is left out. Unless it is said below, a deep level stays put while those edges move, so its depth changes by that edge's shift.", "The defect's levels aren't settled, since at a charge of +3 a run didn't finish or didn't settle.", "The study goes on without counting those runs of the defect, so none of the numbers below is settled. As the Fermi level rises through the gap, the defect's charge goes from +3 to +2, then +1, then −1, then −2, then −3. (+3/+2) lies 0.02 eV above the valence-band top and 7.51 eV below the conduction-band bottom. (+2/+1) lies 0.88 eV above the valence-band top and 6.64 eV below the conduction-band bottom. (+1/−1) lies 2.39 eV above the valence-band top and 5.14 eV below the conduction-band bottom. It takes more than one electron at once (negative U), and there the charge 0 lies 0.33 eV higher. (−1/−2) lies 3.44 eV above the valence-band top and 4.09 eV below the conduction-band bottom. (−2/−3) lies 3.73 eV above the valence-band top and 3.80 eV below the conduction-band bottom.", "At a charge of −3, its 3 nearest O (at first 1.37 Å away) move about 0.2 Å outwards. At a charge of −2, with one unpaired electron and 86% of the atoms' spin on two O, its 3 nearest O (at first 1.37 Å away) move about 0.15 Å outwards. At a charge of −1, its 3 nearest O (at first 1.37 Å away) move by up to 0.1 Å outwards and 0.1 Å inwards, and two O have formed a bond of 1.48 Å. At a charge of +1, one O atom nearby moves 1.2 Å, into the empty site, and then has 2 O at 1.45 Å. At a charge of +2, with one unpaired electron and 85% of the atoms' spin on three O, one O atom nearby moves 1.4 Å, into the empty site, and then has 2 O at 1.36 Å.", "Formation energy, not settled: 3.29 eV with the Fermi level in mid-gap (1.73 eV at the valence-band top and −8.00 eV at the conduction-band bottom), under the conditions of growth that favour the defect most, with a chemical potential, counted from the element at 0 K, of −4.99 eV for B, in equilibrium with O₂ gas at 1000 K and 1 bar, solid HoBO₃ from the Materials Project and solid Al₅O₆(BO₃) from the Materials Project. Under the conditions that favour it least, it costs 4.83 eV more. Where the energy is below zero, the defect would form until it had moved the Fermi level.", "At a charge of −2 the defect can capture an electron from the conduction-band bottom, which frees 3.80 eV. Its luminescence isn't settled, since its levels aren't, so these numbers are only for information. The atoms then move, by 5.6 amu^½ Å in mass-weighted distance, and give 1.35 eV to phonons, so the emission peaks at 2.45 eV. Of that relaxation, 0.39 eV is the correction for the cell's size, mostly for the ions' polarisation beyond it. The motion and its forces are only those within the cell. By the forces that set off that motion, the phonons' mean energy is 73 meV, and so the Huang–Rhys factor is 18. That makes the band 0.74 eV wide at half its height in the cold, and 0.79 eV at 300 K. The two states' parabolas cross 1.1 eV up, which is the classical barrier to capture without light. Any error in HSE06's gap passes into these energies.", "At a charge of +3 at least one starting structure didn't settle, or rearranged the whole cell, and is left out. At a charge of −1 or above, the vacancy's holes can bond the anions around it in many ways. So further starting structures brought those anions together, or moved one towards the empty site. The most promising new structures, if any, were also relaxed in r²SCAN, and count where it finds them clearly lower. A still lower one isn't ruled out. That near the valence-band top, and at so high a charge, (+3/+2) may not lie in the gap at all, given the error of the correction for the cell's size."], "on_the_method": {"known_error": "This sort of defect wasn't checked systematically, but donors' levels deeper than 0.1 eV were 0.4 eV from measured ones on average, and anion vacancies' 0.6 eV; formation energies were 0.5 eV off for Schottky and Frenkel pairs, nearly all in halides, and a like calculation of neutral oxygen vacancies was 0.8 eV off."}}, "run_times": {"this_property": ["Our DFT code, r²SCAN single point (20 atoms, 4×4×4 k-mesh): 17 s on 4 vCPUs (Intel Xeon).", "Our DFT code, HSE06 single point with band energies (20 atoms, 28 k-points, bands at 4 k-points): 47 s on 16 vCPUs (Intel Xeon).", "Our DFT code, r²SCAN single point with band energies (20 atoms, 100 k-points, bands at 4 k-points): 16 s on 4 vCPUs (Intel Xeon).", "Our DFT code, r²SCAN DFPT Γ-point phonons, permittivity and Born charges with their ground state (20 atoms, 4×4×4 k-mesh): 4.5 min on 16 vCPUs (AMD EPYC).", "pydefect, finite-size charge corrections, 49 runs: 1 to 4 s each on 4 vCPUs, summing to 2.3 min.", "Its runs, timed or not, include those on the perfect crystal, and any on an element, but not those behind its hull of competing phases."]}}